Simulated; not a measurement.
{"formula": "ZrRuAl3", "space_group": "Pm-3m", "property": "electric field gradients and quadrupole couplings", "method": {"name": "r²SCAN", "program": "dft", "known_error": "In our tests on 74 crystals, 83 quadrupole couplings of various elements lay typically 10% from the measured ones, and within 25% four times in five, though small ones can be far off."}, "notes": ["The gradients are for atoms at rest. Vzz is the tensor's principal value of largest size. A coupling is the size of eQVzz/h, for the isotope's tabulated quadrupole moment Q (Stone, IAEA, INDC(NDS)-0833, 2021). A site's number counts its element's sites in the structure's order."], "caution": "Some of these results are doubtful; see the notes after them.", "values": {"sites": {"Zr": {"Vzz_1e21_V_per_m2": 11.9, "asymmetry": 0.0, "isotope": "91Zr", "quadrupole_coupling_size_MHz": 50.7, "highest_NQR_line_MHz": 15.2}, "Ru": {"Vzz_1e21_V_per_m2": 3.36, "asymmetry": 0.0, "isotope": "101Ru", "quadrupole_coupling_size_MHz": 37.4, "highest_NQR_line_MHz": 11.2}, "Al1": {"Vzz_1e21_V_per_m2": 0.0}, "Al2": {"Vzz_1e21_V_per_m2": 3.59, "asymmetry": 0.0, "Vzz_axis": "along ⟨111⟩", "isotope": "27Al", "quadrupole_coupling_size_MHz": 12.7, "highest_NQR_line_MHz": 3.81}}}, "structure": {"cell": {"a": 6.255}, "sites": [["Zr", "3c", 0, 0.5, 0.5], ["Ru", "3d", 0.5, 0, 0], ["Al", "1b", 0.5, 0.5, 0.5], ["Al", "8g", 0.2124, 0.2124, 0.2124]], "relaxed_in": "r²SCAN", "starting_structure": "a calculated one from the Alexandria database"}, "ground_state": {"method": "r²SCAN", "program": "dft", "energy_above_hull_meV_per_atom": 73, "magnetic_order": "none"}, "notes_on_the_results": {"notes": ["By Löwdin's projections, Al2's p orbital along the axis of Vzz holds 0.64 electrons, and the two across it 0.80 each on average. These counts move charge from anions to cations, so they compare only between sites with like neighbours, and to about 0.03 electron. In our tests an imbalance of under 0.2 electron followed the gradient poorly.", "At Zr and Ru, a coarser mesh of k-points may change the gradient by up to a quarter, or by 0.04 × 10²¹ V/m² where it is small."]}, "run_times": {"this_property": ["r²SCAN single point with electric field gradients, 2 runs (15 atoms): 12 s (500 k-points) and 25 s (864 k-points) on 4 vCPUs (Intel Xeon).", "r²SCAN single point (15 atoms, 500 k-points): 26 s on 4 vCPUs (Intel Xeon).", "Together these used 4.2 vCPU-minutes."]}}